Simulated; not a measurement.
{"formula": "AgBiMo2O8", "space_group": "I-4", "property": "electronic permittivity and Born charges", "method": {"name": "HSE06 perturbation theory, with the ions held, on the structure from r²SCAN", "program": "dft", "known_error": "In our tests of HSE06 on 19 crystals without moments, the electronic permittivity was typically 2% from the measured one, and at worst 35% too low."}, "notes": ["The indices and the reflectance, at normal incidence, hold well below the gap and above the vibrations, and the polarisability is by Clausius and Mossotti's relation. A single permittivity is a mean over directions, and the single index and the reflectance follow from the mean electronic permittivity. The principal indices are listed lowest first, and the birefringence is their spread.", "Tensors have x along a and y in the plane of a and b, and a Born tensor is that of the atom at its site's listed position, with a row for each direction of the field. An element's sites are numbered in the structure's order.", "The structure's stability wasn't tested in HSE06.", "The values leave out spin–orbit coupling.", "The remaining notes are on the crystal's structure and ground state.", "r²SCAN puts Cu's and Ag's filled d levels too high, so such a compound's gap is typically 0.8 to 1.5 eV too narrow, and can close.", "With spin–orbit coupling a gap in r²SCAN is usually too narrow, so it needn't be nearer the real one than the gap without."], "structure": {"cell": {"a": 5.286, "c": 11.486}, "sites": [["Ag", "2a", 0, 0, 0], ["Bi", "2c", 0, 0.5, 0.25], ["Mo", "2b", 0, 0, 0.5], ["Mo", "2d", 0, 0.5, 0.75], ["O", "8g", 0.1443, 0.238, 0.4126], ["O", "8g", 0.1559, 0.7398, 0.8319]], "relaxed_in": "r²SCAN", "starting_structure": "a calculated one from the Open Quantum Materials Database"}, "values": {"electronic_permittivity": 5.05, "refractive_index": 2.25, "principal_refractive_indices": [2.189, 2.276, 2.276], "birefringence": 0.088, "reflectance_below_the_gap": 0.148, "electronic_polarisability_Å3_per_formula_unit": 22.0, "electronic_permittivity_tensor": [[5.18, 0, 0], [0, 5.18, 0], [0, 0, 4.79]], "born_charges_e": [{"site": "Ag", "mean": 1.46, "tensor": [[1.47, 0.06, 0], [-0.06, 1.47, 0], [0, 0, 1.44]]}, {"site": "Bi", "mean": 6.0, "tensor": [[6.11, 0.28, 0], [-0.28, 6.11, 0], [0, 0, 5.77]]}, {"site": "Mo1", "mean": 5.36, "tensor": [[4.95, -0.68, 0], [0.68, 4.95, 0], [0, 0, 6.17]]}, {"site": "Mo2", "mean": 5.43, "tensor": [[6.08, 0.22, 0], [-0.22, 6.08, 0], [0, 0, 4.13]]}, {"site": "O1", "mean": -2.28, "tensor": [[-1.43, -0.46, 0.46], [-0.71, -2.67, 1.64], [0.63, 1.74, -2.75]]}, {"site": "O2", "mean": -2.28, "tensor": [[-2.43, -1.77, -0.67], [-1.58, -2.78, -0.69], [-0.37, -0.47, -1.63]]}]}, "ground_state": {"method": "r²SCAN", "program": "dft", "energy_above_hull_meV_per_atom": 0, "magnetic_order": "none"}, "run_times": {"this_property": ["HSE06 single point (12 atoms, 32 k-points): 17 s on 16 vCPUs (Intel Xeon).", "HSE06 DFPT permittivity and Born charges with their ground state (12 atoms, 32 k-points, further k-points of its own for the field's response): 40 s on 16 vCPUs (AMD EPYC).", "Together these used 15 vCPU-minutes."]}}